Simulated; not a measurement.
{"film": "amorphous Ga–Zn oxide (Ga:Zn = 1:1)", "defect": "one added Cl", "series": "Added Cl atoms in amorphous Ga–Zn oxide (Ga:Zn = 1:1), from site to site", "method": "Plane-wave PAW DFT in our DFT code, at the one k-point (¼, ¼, ¼) and at the film's own fixed lattice. r²SCAN found the structures, with the middle of a smooth cutoff at 330 eV in the searches and then at 540 eV. HSE06, DD-PBE0 and HISS are single points at those structures, at 510 eV. DD-PBE0 has 1/ε∞ = 0.306 of exact exchange, by the film's calculated ε∞, and HISS is a double range-separated hybrid. An even number of electrons was relaxed without spin, and then tested for a lower magnetic state in r²SCAN, but not in the hybrids. \"HSE06, relaxed\" is no single point, but has each structure converged again in HSE06. At each charge DFT relaxed starting structures about the site. Where a first round of those gave a form of the wanted sort, with an even number of electrons, a learned potential proposed more. The lowest form of that sort was taken, which needn't be the lowest in the cell. Where hops were searched, it then settled, step by step, into any lower minimum that it reaches with its charge kept, either over less than 0.2 eV or, if that minimum is no hop away, by a way no higher than its lowest hop. The film wasn't annealed about it. Only the ion Cl⁻ was searched, between the film's atoms or in the place of an O that it pushes out. The first starts lay within about 3.5 Å of the chosen O, and were followed wherever they relaxed to. A formation energy has the Fermi level at the same method's conduction edge, counts Cl from ½Cl₂ at rest, and has Kumagai and Oba's correction for a charge's images. The edges are from a 2×2×2 mesh through Γ. Electrons that spread over more than a quarter of the atoms are the band's, and give no value. Atoms' charges and spins, lengths and harmonic wavenumbers are r²SCAN's, the last with all but the defect's own atoms held. A free energy adds the ideal gases, those atoms' modes and an O₂'s spin states, less the chosen O's three modes for each O of the film that those atoms include or replace, and no other change in the film's vibrations or edges. To see whether the glass itself had relaxed, each of r²SCAN's forms was undone and relaxed, which can miss a gain. A form one hop away wasn't, and may include one. It's the end of a hop that was recorded, and others may end lower. In, Ga and Zn count as bonded to O, F or N within 2.65, 2.35 and 2.5 Å, and to Cl within 0.35 more. Two anions are bonded within 2.1 Å, or 2.3 with Cl. A metal's count of O leaves out an added O₂. Its bond to O is broken or made if it passes that length by 0.15 Å on both sides. Coordinates are in Å from the middle of the defect's anions, or from the O that has most of a lone hole, as are a form's distances to the chosen site and to other forms. The film's change leaves out any atom that is added or taken out, with its bonds.", "film's_making": "The film is modelled by 8 cubic, periodic and stoichiometric cells of 162 atoms, with no surface and no hydrogen of their own. A learned potential cooled each from a melt, at 10 K/ps from 1,900 to 700 K, at no pressure. r²SCAN relaxed the cells to zero pressure, though a cube keeps a shear stress of about 1 GPa, and aged them: it put a vacancy (neutral, and +2) or a proton at each O, or a hydride beside each metal atom, relaxed, undid that and relaxed again, and kept any form that was over 0.04 eV lower with no O–O or metal–metal bond. A wider search can still find lower ones. A sputtered or ALD film isn't made so, and its structure may differ.", "known_errors": "At 30 sites of ten such defects in three compositions, r²SCAN's search was repeated with up to twice the starts and other random shakes. Of their 55 forms, 51 kept their energy within 0.05 eV. The other four differed by 0.3 to 0.5 eV (20 to 35% of r²SCAN's mean gap), two each way, so a search can miss a lower form. In cells four times as large, relaxed again in r²SCAN at the lower cutoff and with no new search, 55 formation energies moved by 0.13 eV, and 39 levels by 0.12 (root mean squares; both about 9% of that gap). Those of charged added O, of two holes and of two trapped electrons moved by up to 0.5. At the same structures, 16 r²SCAN levels differed in VASP by 0.04 eV, and 47 formation energies by 0.08 (root mean squares; 3 and 6% of that gap).", "lab_check": "No energy or level of this defect in an amorphous film was compared with a measurement, so those and their trends with composition are unchecked. In crystals, the enthalpies of making ZnCl₂, GaCl₃ and InCl₃ from their metals' oxides and Cl₂, with O₂ given off, were compared with measured ones, at 298 K and with r²SCAN's harmonic modes. HSE06's were 0.06 eV off for each Cl (a root mean square; 25% of these small enthalpies), within our bar of 0.2 eV, r²SCAN's 28%, DD-PBE0's 24% and HISS's 9%. HSE06's changes between metals were off by 12% of the measured changes, within our bar of 50%. None has dispersion, which would lower these open crystals, so errors may cancel there. HSE06's gap of amorphous InGaZnO₄ is 21% under measured ones, and DD-PBE0's and HISS's are 8 to 9% over.", "cell": {"atoms": "Ga36 Zn36 O90", "side_Å": 12.71, "film's_density_g/cm³": 5.17}, "site": "cell 3, site 78, an O that was chosen at random, apart from its cell's others", "cell's_gap_eV": {"r²SCAN": 1.62, "HSE06": 2.84, "DD-PBE0": 4.11, "HISS": 3.76, "HSE06, relaxed": 2.87}, "calculated_static_permittivity_in_the_correction": 10.8, "charges": [{"charge": "−1", "starting_structures": "45", "it_is": "a chloride ion", "its_anions": [{"atom": "Cl", "its_metals_(and_how_many_O_each_has)": "Zn at 2.19 Å (3 O), Zn at 2.84 Å (4 O)", "Bader_charge_e": -0.66}], "from_the_chosen_site_Å": 2.93, "film's_change": {"furthest_move": "Zn by 0.95 Å", "move_over_0.5_Å": "3 Zn and 2 O", "bonds_broken": "3 Zn–O", "bonds_made": "1 Ga–O and 2 Zn–O"}, "atoms_within_3.5_Å_xyz": "Cl 0.00 0.00 0.00; Zn 1.95 0.01 1.01; Zn -0.50 2.78 0.27; O -2.24 1.70 0.59; Zn -2.47 0.69 -1.51; O -1.06 1.80 -2.21; Ga -2.47 0.35 1.80; Zn -1.98 -2.32 -0.65; O 1.67 -1.65 2.08; O 1.52 -0.27 -2.82; O 3.09 0.95 -0.27; O -2.71 -1.40 1.16; O -1.22 0.43 3.08; Zn 0.49 -3.01 1.42; O -0.50 -3.37 -0.16; O -2.67 -1.11 -1.94", "its_own_atoms'_wavenumbers_cm⁻¹": [302, 138, 111], "formation_energy_eV": {"r²SCAN": -1.96, "HSE06": -1.9, "DD-PBE0": -2.52, "HISS": -2.47, "HSE06, relaxed": -1.93}, "of_which_the_images'_correction_in_r²SCAN_eV": 0.1, "to_add_for_a_free_energy_eV": {"against": "1 bar of Cl₂", "100 °C": 0.33}}], "notes": ["At charge −1, the film doesn't go back once the defect is undone, but in r²SCAN stays 0.21 eV over where it began."], "note_on_the_runs": "A run of rough relaxations has up to four, with the time of all and the steps of the longest.", "run_times": ["rough r²SCAN relaxations of a search, in our DFT code, 14 runs (162 to 163 atoms): 112 to 1,881 s each on 4 vCPUs (AMD EPYC, Intel Xeon).", "relaxations with a learned potential, and not DFT (163 atoms): 7 s on one shared H100.", "r²SCAN relaxation and single point, in our DFT code, 3 runs (162 to 163 atoms): 168 to 425 s each on 8 vCPUs (AMD EPYC, Intel Xeon).", "single points in HSE06, DD-PBE0, HISS, with the search for lower states, in our DFT code, 2 runs (162 to 163 atoms): 40 to 46 s each on one H100.", "HSE06 relaxation and single point, in our DFT code, 2 runs (162 to 163 atoms): 20 to 21 s each on one H100.", "r²SCAN force constants by finite differences, in our DFT code, 2 runs (162 to 163 atoms): 134 to 250 s each on 8 vCPUs (AMD EPYC).", "the molecule Cl₂ in each method, with its modes, in our DFT code (2 atoms): 325 s on 8 vCPUs (Intel Xeon).", "single points in r²SCAN, HSE06, DD-PBE0, HISS, with the search for lower states, in our DFT code (162 atoms): 125 s on one H100.", "single points in HSE06, with the search for lower states, in our DFT code (162 atoms): 37 s on one H100."]}